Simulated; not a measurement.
{"series": "the passivants of one bond (at Si2–Si7, one of the stack's own Si–Si bonds) in a stack of SiO₂ on relaxed Si₀.₂₅Ge₀.₇₅(001), by the passivant", "what_changes": "the passivant", "about": "These values are gathered from the members' own records, and the series may have further members that aren't given here. A pair of members is compared in the methods that have both. The methods disagree on it if two put it in opposite orders, each by more than any stated margin, and it's otherwise too close to tell if one is within that margin. Signs are counted likewise. A percentage is null where the mean size is within the margin. Agreement between methods doesn't show that they're right.", "quantities": [{"quantity": "the binding energy against the free atoms or radicals, in eV, with the Fermi level at mid-gap in Si₀.₂₅Ge₀.₇₅", "methods_and_checks": ["Plane-wave PAW DFT, with waves that fade out about a cutoff of 510 eV and end at 561, the one k-point (¼, ¼, ¼) and 0.01 eV of Gaussian smearing. The meta-GGA r²SCAN and the screened hybrid HSE06 each relaxed all the atoms, at a fixed lattice. The learned potential PET-MAD proposed the forms. Each defect is in its lowest held charge, and a group such as OH is whole unless a note says otherwise. A layer's band edges are calculated apart, in the same functional on a k-mesh, and lined up by the potential at its inner atoms. They are the bulk material's, and lack a thin layer's confinement, though a monolayer's are those of the lone sheet. A crystal's have r²SCAN's shift from spin–orbit coupling, which nothing else has, and a glass's lie in the tails of its bands. Against 10 measured activation energies of H₂'s reaction with dangling bonds and of the H's loss, with zero-point terms, HSE06 was 0.35 eV off on average (16% of their size). That missed our marks, but beat predicting no change between like cases. The others' mean misses were: HISS 0.36 eV (17%), r²SCAN 0.39 eV (18%). At the Si and Ge of a channel, its barriers counted from H₂ in the gas were on average 0.33 eV too low (21%), and its energies to free an H atom 0.48 eV too high (18%). Some of the measured barriers count from H₂ dissolved in the oxide, which could move that first error by 0.1 eV (6%) either way. Those are all in Si, SiGe, SiC or SiO₂, and no other material's, passivant's or step's energy was checked. r²SCAN's anharmonic X–H stretches were on average 2.6% from 12 measured ones, some of them on free surfaces. That failed our check, as it did no better between like cases than predicting no change. Against 10 measured levels of dangling bonds at Si and SiC under SiO₂, HSE06 was 0.58 eV off on average (28% of the gap). That failed our check, as it did no better between like cases than predicting no change. On Si its +1/0 levels were on average 0.31 eV too low (28%), and its 0/−1 levels 0.13 eV too high (12%). On SiC those of a C adatom over a second-layer C, which may not be the measured centre, were 2.01 eV too high (62%). Against 46 measured levels of main-group defects in bulk crystals, placed in the middle of such stacks' channels, HSE06 gave a value for 43, and was 0.13 eV off on average (7% of the gap). That missed our marks, but beat predicting no change between like cases. Against 24 measured levels of transition metals placed likewise, HSE06 was 0.18 eV off on average (13% of the gap). That passed our check. Against 9 measured levels in insulators, which are less surely assigned, HSE06 gave a value for 7, and was 0.54 eV off on average (8% of the insulator's calculated gap), mostly too low. That missed our marks, but beat predicting no change between like cases. Against 36 measured valence offsets at insulators, HSE06 was 0.73 eV off on average (36% of their size), mostly too low. That missed our marks, but beat predicting no change between like cases. HSE06's isotropic hyperfine couplings were a median of 22% from 9 measured ones. That missed our marks, but beat predicting no change between like cases. For SiO₂ on relaxed Si₀.₂₅Ge₀.₇₅(001), the HSE06 barrier for electrons from Si₀.₂₅Ge₀.₇₅ into amorphous SiO₂, as a mean over its interfaces, is 0.81 eV (26%) under one laboratory's measurement. On SiO₂ on relaxed Si₀.₂₅Ge₀.₇₅(001): The alloy's order has two planes of pure Ge and two of half Ge in turn, which a trend with depth will follow."], "members": [{"member": "2 F", "HSE06": 9.16, "HISS": 9.47, "r²SCAN": 9.71}, {"member": "2 H", "note": "In HSE06's charge +2 the passivant has left the defect's own atoms, and bonds to O168 and O180. In HSE06's charge +1 the passivant has left the defect's own atoms, and bonds to O168 and O180. In HSE06's charge +1 the named bond is still whole, and another has broken.", "HSE06": 4.57, "HISS": 4.75, "r²SCAN": 4.79}, {"member": "F", "note": "At mid-gap HSE06 has the charge 0 when bare, and −1 with the passivant. In HSE06's charge −1 the passivant has left the defect's own atoms, and bonds to Si15. In HSE06's charge −1 the named bond is still whole, and another has broken.", "HSE06": 4.04, "HISS": 4.0, "r²SCAN": 4.38}, {"member": "H", "note": "At mid-gap HSE06 has the charge 0 when bare, and −1 with the passivant. In HSE06's charge −1 the passivant has left the defect's own atoms, and bonds to Si10. In HSE06's charge −1 the named bond is still whole, and another has broken. With the passivant: In HSE06's charge −1 the defect's rebonding has left Ge19 short of a bond, about 5 Å away and 3.3 Å into the Si₀.₂₅Ge₀.₇₅ from interface 2, relaxed Si₀.₂₅Ge₀.₇₅(001) under SiO₂. A carrier on such an atom counts as staying at the defect, but the place given and the model of the images don't follow it there. ", "HSE06": 1.27, "HISS": 1.27, "r²SCAN": 1.41}, {"member": "NH", "note": "With the passivant: In HSE06's charge −1 and −2 the defect's rebonding has left Ge23 short of a bond, about 4 Å away and 3.2 Å into the Si₀.₂₅Ge₀.₇₅ from interface 2, relaxed Si₀.₂₅Ge₀.₇₅(001) under SiO₂. A carrier on such an atom counts as staying at the defect, but the place given and the model of the images don't follow it there. ", "HSE06": 4.71, "HISS": 4.81, "r²SCAN": 4.85}, {"member": "O", "note": "With the passivant: In HSE06's charge −1 and −2 the defect's rebonding has left Ge23 short of a bond, about 4 Å away and 3.2 Å into the Si₀.₂₅Ge₀.₇₅ from interface 2, relaxed Si₀.₂₅Ge₀.₇₅(001) under SiO₂. A carrier on such an atom counts as staying at the defect, but the place given and the model of the images don't follow it there. ", "HSE06": 6.8, "HISS": 7.0, "r²SCAN": 7.11}], "agreement": {"margin": 0.05, "all methods": {"on_each_member's_sign": {"agree": 6, "disagree": 0}, "on_each_pair's_order": {"agree": 15, "disagree": 0}}, "HISS against HSE06": {"on_each_member's_sign": {"agree": 6, "disagree": 0}, "on_each_pair's_order": {"agree": 15, "disagree": 0}, "mean_difference": 0.125, "mean_absolute_difference_as_percent_of_the_mean_size": 2.7, "mean_absolute_difference_in_changes_between_members_as_percent_of_their_mean_size": 5.1}, "r²SCAN against HSE06": {"on_each_member's_sign": {"agree": 6, "disagree": 0}, "on_each_pair's_order": {"agree": 15, "disagree": 0}, "mean_difference": 0.283, "mean_absolute_difference_as_percent_of_the_mean_size": 5.6, "mean_absolute_difference_in_changes_between_members_as_percent_of_their_mean_size": 5.7}}}, {"quantity": "the energy that passivation takes up, in eV, with atoms exchanged with their elements and the Fermi level at mid-gap in Si₀.₂₅Ge₀.₇₅", "methods_and_checks": ["Plane-wave PAW DFT, with waves that fade out about a cutoff of 510 eV and end at 561, the one k-point (¼, ¼, ¼) and 0.01 eV of Gaussian smearing. The meta-GGA r²SCAN and the screened hybrid HSE06 each relaxed all the atoms, at a fixed lattice. The learned potential PET-MAD proposed the forms. Each defect is in its lowest held charge, and a group such as OH is whole unless a note says otherwise. A layer's band edges are calculated apart, in the same functional on a k-mesh, and lined up by the potential at its inner atoms. They are the bulk material's, and lack a thin layer's confinement, though a monolayer's are those of the lone sheet. A crystal's have r²SCAN's shift from spin–orbit coupling, which nothing else has, and a glass's lie in the tails of its bands. Against 10 measured activation energies of H₂'s reaction with dangling bonds and of the H's loss, with zero-point terms, HSE06 was 0.35 eV off on average (16% of their size). That missed our marks, but beat predicting no change between like cases. The others' mean misses were: HISS 0.36 eV (17%), r²SCAN 0.39 eV (18%). At the Si and Ge of a channel, its barriers counted from H₂ in the gas were on average 0.33 eV too low (21%), and its energies to free an H atom 0.48 eV too high (18%). Some of the measured barriers count from H₂ dissolved in the oxide, which could move that first error by 0.1 eV (6%) either way. Those are all in Si, SiGe, SiC or SiO₂, and no other material's, passivant's or step's energy was checked. r²SCAN's anharmonic X–H stretches were on average 2.6% from 12 measured ones, some of them on free surfaces. That failed our check, as it did no better between like cases than predicting no change. Against 10 measured levels of dangling bonds at Si and SiC under SiO₂, HSE06 was 0.58 eV off on average (28% of the gap). That failed our check, as it did no better between like cases than predicting no change. On Si its +1/0 levels were on average 0.31 eV too low (28%), and its 0/−1 levels 0.13 eV too high (12%). On SiC those of a C adatom over a second-layer C, which may not be the measured centre, were 2.01 eV too high (62%). Against 46 measured levels of main-group defects in bulk crystals, placed in the middle of such stacks' channels, HSE06 gave a value for 43, and was 0.13 eV off on average (7% of the gap). That missed our marks, but beat predicting no change between like cases. Against 24 measured levels of transition metals placed likewise, HSE06 was 0.18 eV off on average (13% of the gap). That passed our check. Against 9 measured levels in insulators, which are less surely assigned, HSE06 gave a value for 7, and was 0.54 eV off on average (8% of the insulator's calculated gap), mostly too low. That missed our marks, but beat predicting no change between like cases. Against 36 measured valence offsets at insulators, HSE06 was 0.73 eV off on average (36% of their size), mostly too low. That missed our marks, but beat predicting no change between like cases. HSE06's isotropic hyperfine couplings were a median of 22% from 9 measured ones. That missed our marks, but beat predicting no change between like cases. For SiO₂ on relaxed Si₀.₂₅Ge₀.₇₅(001), the HSE06 barrier for electrons from Si₀.₂₅Ge₀.₇₅ into amorphous SiO₂, as a mean over its interfaces, is 0.81 eV (26%) under one laboratory's measurement. On SiO₂ on relaxed Si₀.₂₅Ge₀.₇₅(001): The alloy's order has two planes of pure Ge and two of half Ge in turn, which a trend with depth will follow."], "members": [{"member": "2 F", "HSE06": -7.61, "HISS": -8.18, "r²SCAN": -8.0}, {"member": "2 H", "note": "In HSE06's charge +2 the passivant has left the defect's own atoms, and bonds to O168 and O180. In HSE06's charge +1 the passivant has left the defect's own atoms, and bonds to O168 and O180. In HSE06's charge +1 the named bond is still whole, and another has broken.", "HSE06": -0.04, "HISS": -0.22, "r²SCAN": -0.12}, {"member": "F", "note": "At mid-gap HSE06 has the charge 0 when bare, and −1 with the passivant. In HSE06's charge −1 the passivant has left the defect's own atoms, and bonds to Si15. In HSE06's charge −1 the named bond is still whole, and another has broken.", "HSE06": -3.26, "HISS": -3.35, "r²SCAN": -3.52}, {"member": "H", "note": "At mid-gap HSE06 has the charge 0 when bare, and −1 with the passivant. In HSE06's charge −1 the passivant has left the defect's own atoms, and bonds to Si10. In HSE06's charge −1 the named bond is still whole, and another has broken. With the passivant: In HSE06's charge −1 the defect's rebonding has left Ge19 short of a bond, about 5 Å away and 3.3 Å into the Si₀.₂₅Ge₀.₇₅ from interface 2, relaxed Si₀.₂₅Ge₀.₇₅(001) under SiO₂. A carrier on such an atom counts as staying at the defect, but the place given and the model of the images don't follow it there. ", "HSE06": 1.0, "HISS": 0.99, "r²SCAN": 0.92}, {"member": "NH", "note": "With the passivant: In HSE06's charge −1 and −2 the defect's rebonding has left Ge23 short of a bond, about 4 Å away and 3.2 Å into the Si₀.₂₅Ge₀.₇₅ from interface 2, relaxed Si₀.₂₅Ge₀.₇₅(001) under SiO₂. A carrier on such an atom counts as staying at the defect, but the place given and the model of the images don't follow it there. ", "HSE06": -1.24, "HISS": -1.5, "r²SCAN": -1.39}, {"member": "O", "note": "With the passivant: In HSE06's charge −1 and −2 the defect's rebonding has left Ge23 short of a bond, about 4 Å away and 3.2 Å into the Si₀.₂₅Ge₀.₇₅ from interface 2, relaxed Si₀.₂₅Ge₀.₇₅(001) under SiO₂. A carrier on such an atom counts as staying at the defect, but the place given and the model of the images don't follow it there. ", "HSE06": -4.08, "HISS": -4.47, "r²SCAN": -4.28}], "agreement": {"margin": 0.05, "all methods": {"on_each_member's_sign": {"agree": 5, "disagree": 0, "too_close_to_tell": 1}, "on_each_pair's_order": {"agree": 15, "disagree": 0}}, "HISS against HSE06": {"on_each_member's_sign": {"agree": 5, "disagree": 0, "too_close_to_tell": 1}, "on_each_pair's_order": {"agree": 15, "disagree": 0}, "mean_difference": -0.25, "mean_absolute_difference_as_percent_of_the_mean_size": 8.7, "mean_absolute_difference_in_changes_between_members_as_percent_of_their_mean_size": 6.6}, "r²SCAN against HSE06": {"on_each_member's_sign": {"agree": 5, "disagree": 0, "too_close_to_tell": 1}, "on_each_pair's_order": {"agree": 15, "disagree": 0}, "mean_difference": -0.193, "mean_absolute_difference_as_percent_of_the_mean_size": 6.7, "mean_absolute_difference_in_changes_between_members_as_percent_of_their_mean_size": 3.7}}}, {"quantity": "the level +2/0 with the passivant, in eV over the valence edge of Si₀.₂₅Ge₀.₇₅", "methods_and_checks": ["Plane-wave PAW DFT, with waves that fade out about a cutoff of 510 eV and end at 561, the one k-point (¼, ¼, ¼) and 0.01 eV of Gaussian smearing. The meta-GGA r²SCAN and the screened hybrid HSE06 each relaxed all the atoms, at a fixed lattice. The learned potential PET-MAD proposed the forms. Each defect is in its lowest held charge, and a group such as OH is whole unless a note says otherwise. A layer's band edges are calculated apart, in the same functional on a k-mesh, and lined up by the potential at its inner atoms. They are the bulk material's, and lack a thin layer's confinement, though a monolayer's are those of the lone sheet. A crystal's have r²SCAN's shift from spin–orbit coupling, which nothing else has, and a glass's lie in the tails of its bands. Against 10 measured activation energies of H₂'s reaction with dangling bonds and of the H's loss, with zero-point terms, HSE06 was 0.35 eV off on average (16% of their size). That missed our marks, but beat predicting no change between like cases. The others' mean misses were: HISS 0.36 eV (17%), r²SCAN 0.39 eV (18%). At the Si and Ge of a channel, its barriers counted from H₂ in the gas were on average 0.33 eV too low (21%), and its energies to free an H atom 0.48 eV too high (18%). Some of the measured barriers count from H₂ dissolved in the oxide, which could move that first error by 0.1 eV (6%) either way. Those are all in Si, SiGe, SiC or SiO₂, and no other material's, passivant's or step's energy was checked. r²SCAN's anharmonic X–H stretches were on average 2.6% from 12 measured ones, some of them on free surfaces. That failed our check, as it did no better between like cases than predicting no change. Against 10 measured levels of dangling bonds at Si and SiC under SiO₂, HSE06 was 0.58 eV off on average (28% of the gap). That failed our check, as it did no better between like cases than predicting no change. On Si its +1/0 levels were on average 0.31 eV too low (28%), and its 0/−1 levels 0.13 eV too high (12%). On SiC those of a C adatom over a second-layer C, which may not be the measured centre, were 2.01 eV too high (62%). Against 46 measured levels of main-group defects in bulk crystals, placed in the middle of such stacks' channels, HSE06 gave a value for 43, and was 0.13 eV off on average (7% of the gap). That missed our marks, but beat predicting no change between like cases. Against 24 measured levels of transition metals placed likewise, HSE06 was 0.18 eV off on average (13% of the gap). That passed our check. Against 9 measured levels in insulators, which are less surely assigned, HSE06 gave a value for 7, and was 0.54 eV off on average (8% of the insulator's calculated gap), mostly too low. That missed our marks, but beat predicting no change between like cases. Against 36 measured valence offsets at insulators, HSE06 was 0.73 eV off on average (36% of their size), mostly too low. That missed our marks, but beat predicting no change between like cases. HSE06's isotropic hyperfine couplings were a median of 22% from 9 measured ones. That missed our marks, but beat predicting no change between like cases. For SiO₂ on relaxed Si₀.₂₅Ge₀.₇₅(001), the HSE06 barrier for electrons from Si₀.₂₅Ge₀.₇₅ into amorphous SiO₂, as a mean over its interfaces, is 0.81 eV (26%) under one laboratory's measurement. On SiO₂ on relaxed Si₀.₂₅Ge₀.₇₅(001): The alloy's order has two planes of pure Ge and two of half Ge in turn, which a trend with depth will follow."], "members": [{"member": "2 F", "HSE06": -0.79, "HISS": -0.76, "TASK": -0.96, "r²SCAN": -0.9}, {"member": "2 H", "note": "In HSE06's charge +2 the passivant has left the defect's own atoms, and bonds to O168 and O180. In HSE06's charge +1 the passivant has left the defect's own atoms, and bonds to O168 and O180. In HSE06's charge +1 the named bond is still whole, and another has broken.", "HSE06": -1.34, "HISS": -1.36, "TASK": -2.03, "r²SCAN": -1.64}], "agreement": {"margin": 0.05, "HISS against HSE06": {"on_each_member's_sign": {"agree": 2, "disagree": 0}, "on_each_pair's_order": {"agree": 1, "disagree": 0}, "mean_difference": 0.005, "mean_absolute_difference_as_percent_of_the_mean_size": 2.3, "mean_absolute_difference_in_changes_between_members_as_percent_of_their_mean_size": 9.1}, "TASK against HSE06": {"on_each_member's_sign": {"agree": 2, "disagree": 0}, "on_each_pair's_order": {"agree": 1, "disagree": 0}, "mean_difference": -0.43, "mean_absolute_difference_as_percent_of_the_mean_size": 40.4, "mean_absolute_difference_in_changes_between_members_as_percent_of_their_mean_size": 94.5}, "r²SCAN against HSE06": {"on_each_member's_sign": {"agree": 2, "disagree": 0}, "on_each_pair's_order": {"agree": 1, "disagree": 0}, "mean_difference": -0.205, "mean_absolute_difference_as_percent_of_the_mean_size": 19.2, "mean_absolute_difference_in_changes_between_members_as_percent_of_their_mean_size": 34.5}}}, {"quantity": "the level +1/0 with the passivant, in eV over the valence edge of Si₀.₂₅Ge₀.₇₅", "methods_and_checks": ["Plane-wave PAW DFT, with waves that fade out about a cutoff of 510 eV and end at 561, the one k-point (¼, ¼, ¼) and 0.01 eV of Gaussian smearing. The meta-GGA r²SCAN and the screened hybrid HSE06 each relaxed all the atoms, at a fixed lattice. The learned potential PET-MAD proposed the forms. Each defect is in its lowest held charge, and a group such as OH is whole unless a note says otherwise. A layer's band edges are calculated apart, in the same functional on a k-mesh, and lined up by the potential at its inner atoms. They are the bulk material's, and lack a thin layer's confinement, though a monolayer's are those of the lone sheet. A crystal's have r²SCAN's shift from spin–orbit coupling, which nothing else has, and a glass's lie in the tails of its bands. Against 10 measured activation energies of H₂'s reaction with dangling bonds and of the H's loss, with zero-point terms, HSE06 was 0.35 eV off on average (16% of their size). That missed our marks, but beat predicting no change between like cases. The others' mean misses were: HISS 0.36 eV (17%), r²SCAN 0.39 eV (18%). At the Si and Ge of a channel, its barriers counted from H₂ in the gas were on average 0.33 eV too low (21%), and its energies to free an H atom 0.48 eV too high (18%). Some of the measured barriers count from H₂ dissolved in the oxide, which could move that first error by 0.1 eV (6%) either way. Those are all in Si, SiGe, SiC or SiO₂, and no other material's, passivant's or step's energy was checked. r²SCAN's anharmonic X–H stretches were on average 2.6% from 12 measured ones, some of them on free surfaces. That failed our check, as it did no better between like cases than predicting no change. Against 10 measured levels of dangling bonds at Si and SiC under SiO₂, HSE06 was 0.58 eV off on average (28% of the gap). That failed our check, as it did no better between like cases than predicting no change. On Si its +1/0 levels were on average 0.31 eV too low (28%), and its 0/−1 levels 0.13 eV too high (12%). On SiC those of a C adatom over a second-layer C, which may not be the measured centre, were 2.01 eV too high (62%). Against 46 measured levels of main-group defects in bulk crystals, placed in the middle of such stacks' channels, HSE06 gave a value for 43, and was 0.13 eV off on average (7% of the gap). That missed our marks, but beat predicting no change between like cases. Against 24 measured levels of transition metals placed likewise, HSE06 was 0.18 eV off on average (13% of the gap). That passed our check. Against 9 measured levels in insulators, which are less surely assigned, HSE06 gave a value for 7, and was 0.54 eV off on average (8% of the insulator's calculated gap), mostly too low. That missed our marks, but beat predicting no change between like cases. Against 36 measured valence offsets at insulators, HSE06 was 0.73 eV off on average (36% of their size), mostly too low. That missed our marks, but beat predicting no change between like cases. HSE06's isotropic hyperfine couplings were a median of 22% from 9 measured ones. That missed our marks, but beat predicting no change between like cases. For SiO₂ on relaxed Si₀.₂₅Ge₀.₇₅(001), the HSE06 barrier for electrons from Si₀.₂₅Ge₀.₇₅ into amorphous SiO₂, as a mean over its interfaces, is 0.81 eV (26%) under one laboratory's measurement. On SiO₂ on relaxed Si₀.₂₅Ge₀.₇₅(001): The alloy's order has two planes of pure Ge and two of half Ge in turn, which a trend with depth will follow."], "members": [{"member": "2 H", "note": "In HSE06 these two charges are never the lowest together. In HSE06's charge +2 the passivant has left the defect's own atoms, and bonds to O168 and O180. In HSE06's charge +1 the passivant has left the defect's own atoms, and bonds to O168 and O180. In HSE06's charge +1 the named bond is still whole, and another has broken.", "HSE06": -2.46, "HISS": -2.6, "TASK": -3.52, "r²SCAN": -2.81}, {"member": "F", "note": "In HSE06 these two charges are never the lowest together. In HSE06's charge −1 the passivant has left the defect's own atoms, and bonds to Si15. In HSE06's charge −1 the named bond is still whole, and another has broken.", "HSE06": 0.41, "HISS": 0.6, "TASK": 0.1, "r²SCAN": 0.1}, {"member": "H", "note": "In HSE06 these two charges are never the lowest together. In HSE06's charge −1 the passivant has left the defect's own atoms, and bonds to Si10. In HSE06's charge −1 the named bond is still whole, and another has broken. With the passivant: In HSE06's charge −1 the defect's rebonding has left Ge19 short of a bond, about 5 Å away and 3.3 Å into the Si₀.₂₅Ge₀.₇₅ from interface 2, relaxed Si₀.₂₅Ge₀.₇₅(001) under SiO₂. A carrier on such an atom counts as staying at the defect, but the place given and the model of the images don't follow it there. ", "HSE06": 0.48, "HISS": 0.59, "TASK": 0.26, "r²SCAN": 0.23}], "agreement": {"margin": 0.05, "HISS against HSE06": {"on_each_member's_sign": {"agree": 3, "disagree": 0}, "on_each_pair's_order": {"agree": 2, "disagree": 0, "too_close_to_tell": 1}, "mean_difference": 0.0533, "mean_absolute_difference_as_percent_of_the_mean_size": 13.1, "mean_absolute_difference_in_changes_between_members_as_percent_of_their_mean_size": 11.2}, "TASK against HSE06": {"on_each_member's_sign": {"agree": 3, "disagree": 0}, "on_each_pair's_order": {"agree": 3, "disagree": 0}, "mean_difference": -0.53, "mean_absolute_difference_as_percent_of_the_mean_size": 47.5, "mean_absolute_difference_in_changes_between_members_as_percent_of_their_mean_size": 28.6}, "r²SCAN against HSE06": {"on_each_member's_sign": {"agree": 3, "disagree": 0}, "on_each_pair's_order": {"agree": 3, "disagree": 0}, "mean_difference": -0.303, "mean_absolute_difference_as_percent_of_the_mean_size": 27.2, "mean_absolute_difference_in_changes_between_members_as_percent_of_their_mean_size": 3.4}}}, {"quantity": "the level +1/−1 with the passivant, in eV over the valence edge of Si₀.₂₅Ge₀.₇₅", "methods_and_checks": ["Plane-wave PAW DFT, with waves that fade out about a cutoff of 510 eV and end at 561, the one k-point (¼, ¼, ¼) and 0.01 eV of Gaussian smearing. The meta-GGA r²SCAN and the screened hybrid HSE06 each relaxed all the atoms, at a fixed lattice. The learned potential PET-MAD proposed the forms. Each defect is in its lowest held charge, and a group such as OH is whole unless a note says otherwise. A layer's band edges are calculated apart, in the same functional on a k-mesh, and lined up by the potential at its inner atoms. They are the bulk material's, and lack a thin layer's confinement, though a monolayer's are those of the lone sheet. A crystal's have r²SCAN's shift from spin–orbit coupling, which nothing else has, and a glass's lie in the tails of its bands. Against 10 measured activation energies of H₂'s reaction with dangling bonds and of the H's loss, with zero-point terms, HSE06 was 0.35 eV off on average (16% of their size). That missed our marks, but beat predicting no change between like cases. The others' mean misses were: HISS 0.36 eV (17%), r²SCAN 0.39 eV (18%). At the Si and Ge of a channel, its barriers counted from H₂ in the gas were on average 0.33 eV too low (21%), and its energies to free an H atom 0.48 eV too high (18%). Some of the measured barriers count from H₂ dissolved in the oxide, which could move that first error by 0.1 eV (6%) either way. Those are all in Si, SiGe, SiC or SiO₂, and no other material's, passivant's or step's energy was checked. r²SCAN's anharmonic X–H stretches were on average 2.6% from 12 measured ones, some of them on free surfaces. That failed our check, as it did no better between like cases than predicting no change. Against 10 measured levels of dangling bonds at Si and SiC under SiO₂, HSE06 was 0.58 eV off on average (28% of the gap). That failed our check, as it did no better between like cases than predicting no change. On Si its +1/0 levels were on average 0.31 eV too low (28%), and its 0/−1 levels 0.13 eV too high (12%). On SiC those of a C adatom over a second-layer C, which may not be the measured centre, were 2.01 eV too high (62%). Against 46 measured levels of main-group defects in bulk crystals, placed in the middle of such stacks' channels, HSE06 gave a value for 43, and was 0.13 eV off on average (7% of the gap). That missed our marks, but beat predicting no change between like cases. Against 24 measured levels of transition metals placed likewise, HSE06 was 0.18 eV off on average (13% of the gap). That passed our check. Against 9 measured levels in insulators, which are less surely assigned, HSE06 gave a value for 7, and was 0.54 eV off on average (8% of the insulator's calculated gap), mostly too low. That missed our marks, but beat predicting no change between like cases. Against 36 measured valence offsets at insulators, HSE06 was 0.73 eV off on average (36% of their size), mostly too low. That missed our marks, but beat predicting no change between like cases. HSE06's isotropic hyperfine couplings were a median of 22% from 9 measured ones. That missed our marks, but beat predicting no change between like cases. For SiO₂ on relaxed Si₀.₂₅Ge₀.₇₅(001), the HSE06 barrier for electrons from Si₀.₂₅Ge₀.₇₅ into amorphous SiO₂, as a mean over its interfaces, is 0.81 eV (26%) under one laboratory's measurement. On SiO₂ on relaxed Si₀.₂₅Ge₀.₇₅(001): The alloy's order has two planes of pure Ge and two of half Ge in turn, which a trend with depth will follow."], "members": [{"member": "F", "note": "In HSE06's charge −1 the passivant has left the defect's own atoms, and bonds to Si15. In HSE06's charge −1 the named bond is still whole, and another has broken.", "HSE06": 0.14, "HISS": 0.39, "TASK": -0.08, "r²SCAN": -0.1}, {"member": "H", "note": "In HSE06's charge −1 the passivant has left the defect's own atoms, and bonds to Si10. In HSE06's charge −1 the named bond is still whole, and another has broken. With the passivant: In HSE06's charge −1 the defect's rebonding has left Ge19 short of a bond, about 5 Å away and 3.3 Å into the Si₀.₂₅Ge₀.₇₅ from interface 2, relaxed Si₀.₂₅Ge₀.₇₅(001) under SiO₂. A carrier on such an atom counts as staying at the defect, but the place given and the model of the images don't follow it there. ", "HSE06": 0.39, "HISS": 0.6, "TASK": 0.28, "r²SCAN": 0.21}], "agreement": {"margin": 0.05, "HISS against HSE06": {"on_each_member's_sign": {"agree": 2, "disagree": 0}, "on_each_pair's_order": {"agree": 1, "disagree": 0}, "mean_difference": 0.23, "mean_absolute_difference_as_percent_of_the_mean_size": 86.8, "mean_absolute_difference_in_changes_between_members_as_percent_of_their_mean_size": 16.0}, "TASK against HSE06": {"on_each_member's_sign": {"agree": 1, "disagree": 1}, "on_each_pair's_order": {"agree": 1, "disagree": 0}, "mean_difference": -0.165, "mean_absolute_difference_as_percent_of_the_mean_size": 62.3, "mean_absolute_difference_in_changes_between_members_as_percent_of_their_mean_size": 44.0}, "r²SCAN against HSE06": {"on_each_member's_sign": {"agree": 1, "disagree": 1}, "on_each_pair's_order": {"agree": 1, "disagree": 0}, "mean_difference": -0.21, "mean_absolute_difference_as_percent_of_the_mean_size": 79.2, "mean_absolute_difference_in_changes_between_members_as_percent_of_their_mean_size": 24.0}}}, {"quantity": "the level 0/−1 with the passivant, in eV over the valence edge of Si₀.₂₅Ge₀.₇₅", "methods_and_checks": ["Plane-wave PAW DFT, with waves that fade out about a cutoff of 510 eV and end at 561, the one k-point (¼, ¼, ¼) and 0.01 eV of Gaussian smearing. The meta-GGA r²SCAN and the screened hybrid HSE06 each relaxed all the atoms, at a fixed lattice. The learned potential PET-MAD proposed the forms. Each defect is in its lowest held charge, and a group such as OH is whole unless a note says otherwise. A layer's band edges are calculated apart, in the same functional on a k-mesh, and lined up by the potential at its inner atoms. They are the bulk material's, and lack a thin layer's confinement, though a monolayer's are those of the lone sheet. A crystal's have r²SCAN's shift from spin–orbit coupling, which nothing else has, and a glass's lie in the tails of its bands. Against 10 measured activation energies of H₂'s reaction with dangling bonds and of the H's loss, with zero-point terms, HSE06 was 0.35 eV off on average (16% of their size). That missed our marks, but beat predicting no change between like cases. The others' mean misses were: HISS 0.36 eV (17%), r²SCAN 0.39 eV (18%). At the Si and Ge of a channel, its barriers counted from H₂ in the gas were on average 0.33 eV too low (21%), and its energies to free an H atom 0.48 eV too high (18%). Some of the measured barriers count from H₂ dissolved in the oxide, which could move that first error by 0.1 eV (6%) either way. Those are all in Si, SiGe, SiC or SiO₂, and no other material's, passivant's or step's energy was checked. r²SCAN's anharmonic X–H stretches were on average 2.6% from 12 measured ones, some of them on free surfaces. That failed our check, as it did no better between like cases than predicting no change. Against 10 measured levels of dangling bonds at Si and SiC under SiO₂, HSE06 was 0.58 eV off on average (28% of the gap). That failed our check, as it did no better between like cases than predicting no change. On Si its +1/0 levels were on average 0.31 eV too low (28%), and its 0/−1 levels 0.13 eV too high (12%). On SiC those of a C adatom over a second-layer C, which may not be the measured centre, were 2.01 eV too high (62%). Against 46 measured levels of main-group defects in bulk crystals, placed in the middle of such stacks' channels, HSE06 gave a value for 43, and was 0.13 eV off on average (7% of the gap). That missed our marks, but beat predicting no change between like cases. Against 24 measured levels of transition metals placed likewise, HSE06 was 0.18 eV off on average (13% of the gap). That passed our check. Against 9 measured levels in insulators, which are less surely assigned, HSE06 gave a value for 7, and was 0.54 eV off on average (8% of the insulator's calculated gap), mostly too low. That missed our marks, but beat predicting no change between like cases. Against 36 measured valence offsets at insulators, HSE06 was 0.73 eV off on average (36% of their size), mostly too low. That missed our marks, but beat predicting no change between like cases. HSE06's isotropic hyperfine couplings were a median of 22% from 9 measured ones. That missed our marks, but beat predicting no change between like cases. For SiO₂ on relaxed Si₀.₂₅Ge₀.₇₅(001), the HSE06 barrier for electrons from Si₀.₂₅Ge₀.₇₅ into amorphous SiO₂, as a mean over its interfaces, is 0.81 eV (26%) under one laboratory's measurement. On SiO₂ on relaxed Si₀.₂₅Ge₀.₇₅(001): The alloy's order has two planes of pure Ge and two of half Ge in turn, which a trend with depth will follow."], "members": [{"member": "F", "note": "In HSE06 these two charges are never the lowest together. In HSE06's charge −1 the passivant has left the defect's own atoms, and bonds to Si15. In HSE06's charge −1 the named bond is still whole, and another has broken.", "HSE06": -0.14, "HISS": 0.19, "TASK": -0.26, "r²SCAN": -0.29}, {"member": "H", "note": "In HSE06 these two charges are never the lowest together. In HSE06's charge −1 the passivant has left the defect's own atoms, and bonds to Si10. In HSE06's charge −1 the named bond is still whole, and another has broken. With the passivant: In HSE06's charge −1 the defect's rebonding has left Ge19 short of a bond, about 5 Å away and 3.3 Å into the Si₀.₂₅Ge₀.₇₅ from interface 2, relaxed Si₀.₂₅Ge₀.₇₅(001) under SiO₂. A carrier on such an atom counts as staying at the defect, but the place given and the model of the images don't follow it there. ", "HSE06": 0.31, "HISS": 0.61, "TASK": 0.31, "r²SCAN": 0.18}, {"member": "NH", "note": "In HSE06 these two charges are never the lowest together. With the passivant: In HSE06's charge −1 and −2 the defect's rebonding has left Ge23 short of a bond, about 4 Å away and 3.2 Å into the Si₀.₂₅Ge₀.₇₅ from interface 2, relaxed Si₀.₂₅Ge₀.₇₅(001) under SiO₂. A carrier on such an atom counts as staying at the defect, but the place given and the model of the images don't follow it there. ", "HSE06": 2.28, "HISS": 2.64, "TASK": 2.33, "r²SCAN": 1.92}, {"member": "O", "note": "In HSE06 these two charges are never the lowest together. With the passivant: In HSE06's charge −1 and −2 the defect's rebonding has left Ge23 short of a bond, about 4 Å away and 3.2 Å into the Si₀.₂₅Ge₀.₇₅ from interface 2, relaxed Si₀.₂₅Ge₀.₇₅(001) under SiO₂. A carrier on such an atom counts as staying at the defect, but the place given and the model of the images don't follow it there. ", "HSE06": 2.57, "HISS": 2.97, "TASK": 2.61, "r²SCAN": 2.22}], "agreement": {"margin": 0.05, "HISS against HSE06": {"on_each_member's_sign": {"agree": 3, "disagree": 1}, "on_each_pair's_order": {"agree": 6, "disagree": 0}, "mean_difference": 0.348, "mean_absolute_difference_as_percent_of_the_mean_size": 26.2, "mean_absolute_difference_in_changes_between_members_as_percent_of_their_mean_size": 3.3}, "TASK against HSE06": {"on_each_member's_sign": {"agree": 4, "disagree": 0}, "on_each_pair's_order": {"agree": 6, "disagree": 0}, "mean_difference": -0.0075, "mean_absolute_difference_as_percent_of_the_mean_size": 4.0, "mean_absolute_difference_in_changes_between_members_as_percent_of_their_mean_size": 5.4}, "r²SCAN against HSE06": {"on_each_member's_sign": {"agree": 4, "disagree": 0}, "on_each_pair's_order": {"agree": 6, "disagree": 0}, "mean_difference": -0.247, "mean_absolute_difference_as_percent_of_the_mean_size": 18.7, "mean_absolute_difference_in_changes_between_members_as_percent_of_their_mean_size": 8.8}}}, {"quantity": "the level 0/−2 with the passivant, in eV over the valence edge of Si₀.₂₅Ge₀.₇₅", "methods_and_checks": ["Plane-wave PAW DFT, with waves that fade out about a cutoff of 510 eV and end at 561, the one k-point (¼, ¼, ¼) and 0.01 eV of Gaussian smearing. The meta-GGA r²SCAN and the screened hybrid HSE06 each relaxed all the atoms, at a fixed lattice. The learned potential PET-MAD proposed the forms. Each defect is in its lowest held charge, and a group such as OH is whole unless a note says otherwise. A layer's band edges are calculated apart, in the same functional on a k-mesh, and lined up by the potential at its inner atoms. They are the bulk material's, and lack a thin layer's confinement, though a monolayer's are those of the lone sheet. A crystal's have r²SCAN's shift from spin–orbit coupling, which nothing else has, and a glass's lie in the tails of its bands. Against 10 measured activation energies of H₂'s reaction with dangling bonds and of the H's loss, with zero-point terms, HSE06 was 0.35 eV off on average (16% of their size). That missed our marks, but beat predicting no change between like cases. The others' mean misses were: HISS 0.36 eV (17%), r²SCAN 0.39 eV (18%). At the Si and Ge of a channel, its barriers counted from H₂ in the gas were on average 0.33 eV too low (21%), and its energies to free an H atom 0.48 eV too high (18%). Some of the measured barriers count from H₂ dissolved in the oxide, which could move that first error by 0.1 eV (6%) either way. Those are all in Si, SiGe, SiC or SiO₂, and no other material's, passivant's or step's energy was checked. r²SCAN's anharmonic X–H stretches were on average 2.6% from 12 measured ones, some of them on free surfaces. That failed our check, as it did no better between like cases than predicting no change. Against 10 measured levels of dangling bonds at Si and SiC under SiO₂, HSE06 was 0.58 eV off on average (28% of the gap). That failed our check, as it did no better between like cases than predicting no change. On Si its +1/0 levels were on average 0.31 eV too low (28%), and its 0/−1 levels 0.13 eV too high (12%). On SiC those of a C adatom over a second-layer C, which may not be the measured centre, were 2.01 eV too high (62%). Against 46 measured levels of main-group defects in bulk crystals, placed in the middle of such stacks' channels, HSE06 gave a value for 43, and was 0.13 eV off on average (7% of the gap). That missed our marks, but beat predicting no change between like cases. Against 24 measured levels of transition metals placed likewise, HSE06 was 0.18 eV off on average (13% of the gap). That passed our check. Against 9 measured levels in insulators, which are less surely assigned, HSE06 gave a value for 7, and was 0.54 eV off on average (8% of the insulator's calculated gap), mostly too low. That missed our marks, but beat predicting no change between like cases. Against 36 measured valence offsets at insulators, HSE06 was 0.73 eV off on average (36% of their size), mostly too low. That missed our marks, but beat predicting no change between like cases. HSE06's isotropic hyperfine couplings were a median of 22% from 9 measured ones. That missed our marks, but beat predicting no change between like cases. For SiO₂ on relaxed Si₀.₂₅Ge₀.₇₅(001), the HSE06 barrier for electrons from Si₀.₂₅Ge₀.₇₅ into amorphous SiO₂, as a mean over its interfaces, is 0.81 eV (26%) under one laboratory's measurement. On SiO₂ on relaxed Si₀.₂₅Ge₀.₇₅(001): The alloy's order has two planes of pure Ge and two of half Ge in turn, which a trend with depth will follow."], "members": [{"member": "NH", "note": "With the passivant: In HSE06's charge −1 and −2 the defect's rebonding has left Ge23 short of a bond, about 4 Å away and 3.2 Å into the Si₀.₂₅Ge₀.₇₅ from interface 2, relaxed Si₀.₂₅Ge₀.₇₅(001) under SiO₂. A carrier on such an atom counts as staying at the defect, but the place given and the model of the images don't follow it there. ", "HSE06": 1.6, "HISS": 1.96, "TASK": 1.64, "r²SCAN": 1.3}, {"member": "O", "note": "With the passivant: In HSE06's charge −1 and −2 the defect's rebonding has left Ge23 short of a bond, about 4 Å away and 3.2 Å into the Si₀.₂₅Ge₀.₇₅ from interface 2, relaxed Si₀.₂₅Ge₀.₇₅(001) under SiO₂. A carrier on such an atom counts as staying at the defect, but the place given and the model of the images don't follow it there. ", "HSE06": 1.71, "HISS": 2.1, "TASK": 1.75, "r²SCAN": 1.42}], "agreement": {"margin": 0.05, "HISS against HSE06": {"on_each_member's_sign": {"agree": 2, "disagree": 0}, "on_each_pair's_order": {"agree": 1, "disagree": 0}, "mean_difference": 0.375, "mean_absolute_difference_as_percent_of_the_mean_size": 22.7, "mean_absolute_difference_in_changes_between_members_as_percent_of_their_mean_size": 27.3}, "TASK against HSE06": {"on_each_member's_sign": {"agree": 2, "disagree": 0}, "on_each_pair's_order": {"agree": 1, "disagree": 0}, "mean_difference": 0.04, "mean_absolute_difference_as_percent_of_the_mean_size": 2.4, "mean_absolute_difference_in_changes_between_members_as_percent_of_their_mean_size": 0.0}, "r²SCAN against HSE06": {"on_each_member's_sign": {"agree": 2, "disagree": 0}, "on_each_pair's_order": {"agree": 1, "disagree": 0}, "mean_difference": -0.295, "mean_absolute_difference_as_percent_of_the_mean_size": 17.8, "mean_absolute_difference_in_changes_between_members_as_percent_of_their_mean_size": 9.1}}}, {"quantity": "the level −1/−2 with the passivant, in eV over the valence edge of Si₀.₂₅Ge₀.₇₅", "methods_and_checks": ["Plane-wave PAW DFT, with waves that fade out about a cutoff of 510 eV and end at 561, the one k-point (¼, ¼, ¼) and 0.01 eV of Gaussian smearing. The meta-GGA r²SCAN and the screened hybrid HSE06 each relaxed all the atoms, at a fixed lattice. The learned potential PET-MAD proposed the forms. Each defect is in its lowest held charge, and a group such as OH is whole unless a note says otherwise. A layer's band edges are calculated apart, in the same functional on a k-mesh, and lined up by the potential at its inner atoms. They are the bulk material's, and lack a thin layer's confinement, though a monolayer's are those of the lone sheet. A crystal's have r²SCAN's shift from spin–orbit coupling, which nothing else has, and a glass's lie in the tails of its bands. Against 10 measured activation energies of H₂'s reaction with dangling bonds and of the H's loss, with zero-point terms, HSE06 was 0.35 eV off on average (16% of their size). That missed our marks, but beat predicting no change between like cases. The others' mean misses were: HISS 0.36 eV (17%), r²SCAN 0.39 eV (18%). At the Si and Ge of a channel, its barriers counted from H₂ in the gas were on average 0.33 eV too low (21%), and its energies to free an H atom 0.48 eV too high (18%). Some of the measured barriers count from H₂ dissolved in the oxide, which could move that first error by 0.1 eV (6%) either way. Those are all in Si, SiGe, SiC or SiO₂, and no other material's, passivant's or step's energy was checked. r²SCAN's anharmonic X–H stretches were on average 2.6% from 12 measured ones, some of them on free surfaces. That failed our check, as it did no better between like cases than predicting no change. Against 10 measured levels of dangling bonds at Si and SiC under SiO₂, HSE06 was 0.58 eV off on average (28% of the gap). That failed our check, as it did no better between like cases than predicting no change. On Si its +1/0 levels were on average 0.31 eV too low (28%), and its 0/−1 levels 0.13 eV too high (12%). On SiC those of a C adatom over a second-layer C, which may not be the measured centre, were 2.01 eV too high (62%). Against 46 measured levels of main-group defects in bulk crystals, placed in the middle of such stacks' channels, HSE06 gave a value for 43, and was 0.13 eV off on average (7% of the gap). That missed our marks, but beat predicting no change between like cases. Against 24 measured levels of transition metals placed likewise, HSE06 was 0.18 eV off on average (13% of the gap). That passed our check. Against 9 measured levels in insulators, which are less surely assigned, HSE06 gave a value for 7, and was 0.54 eV off on average (8% of the insulator's calculated gap), mostly too low. That missed our marks, but beat predicting no change between like cases. Against 36 measured valence offsets at insulators, HSE06 was 0.73 eV off on average (36% of their size), mostly too low. That missed our marks, but beat predicting no change between like cases. HSE06's isotropic hyperfine couplings were a median of 22% from 9 measured ones. That missed our marks, but beat predicting no change between like cases. For SiO₂ on relaxed Si₀.₂₅Ge₀.₇₅(001), the HSE06 barrier for electrons from Si₀.₂₅Ge₀.₇₅ into amorphous SiO₂, as a mean over its interfaces, is 0.81 eV (26%) under one laboratory's measurement. On SiO₂ on relaxed Si₀.₂₅Ge₀.₇₅(001): The alloy's order has two planes of pure Ge and two of half Ge in turn, which a trend with depth will follow."], "members": [{"member": "NH", "note": "In HSE06 these two charges are never the lowest together. With the passivant: In HSE06's charge −1 and −2 the defect's rebonding has left Ge23 short of a bond, about 4 Å away and 3.2 Å into the Si₀.₂₅Ge₀.₇₅ from interface 2, relaxed Si₀.₂₅Ge₀.₇₅(001) under SiO₂. A carrier on such an atom counts as staying at the defect, but the place given and the model of the images don't follow it there. ", "HSE06": 0.93, "HISS": 1.28, "TASK": 0.96, "r²SCAN": 0.69}, {"member": "O", "note": "In HSE06 these two charges are never the lowest together. With the passivant: In HSE06's charge −1 and −2 the defect's rebonding has left Ge23 short of a bond, about 4 Å away and 3.2 Å into the Si₀.₂₅Ge₀.₇₅ from interface 2, relaxed Si₀.₂₅Ge₀.₇₅(001) under SiO₂. A carrier on such an atom counts as staying at the defect, but the place given and the model of the images don't follow it there. ", "HSE06": 0.85, "HISS": 1.22, "TASK": 0.89, "r²SCAN": 0.62}], "agreement": {"margin": 0.05, "HISS against HSE06": {"on_each_member's_sign": {"agree": 2, "disagree": 0}, "on_each_pair's_order": {"agree": 1, "disagree": 0}, "mean_difference": 0.36, "mean_absolute_difference_as_percent_of_the_mean_size": 40.4, "mean_absolute_difference_in_changes_between_members_as_percent_of_their_mean_size": 25.0}, "TASK against HSE06": {"on_each_member's_sign": {"agree": 2, "disagree": 0}, "on_each_pair's_order": {"agree": 1, "disagree": 0}, "mean_difference": 0.035, "mean_absolute_difference_as_percent_of_the_mean_size": 3.9, "mean_absolute_difference_in_changes_between_members_as_percent_of_their_mean_size": 12.5}, "r²SCAN against HSE06": {"on_each_member's_sign": {"agree": 2, "disagree": 0}, "on_each_pair's_order": {"agree": 1, "disagree": 0}, "mean_difference": -0.235, "mean_absolute_difference_as_percent_of_the_mean_size": 26.4, "mean_absolute_difference_in_changes_between_members_as_percent_of_their_mean_size": 12.5}}}]}